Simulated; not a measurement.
{"material": "amorphous SiO₂/largely crystalline HfO₂ with an oxide layer of 75% Y and 25% La", "family": "dipole layers between amorphous silica and largely crystalline hafnia", "design": {"dopant": "Y", "codopant": "La", "share": 25}, "added_cations_1e14_per_cm2": {"La": 1.81, "Y": 5.44}, "method": "Learned potentials made this structure. NEP89 quenched the two films, and PET-MAD relaxed them, and then, with every mass set to 25 u, melted the middle of the stack at 5000 K, held it at 3200 K for 4.5 ps, cooled it to 1400 K in 9 ps and then to 100 K, and relaxed it. r²SCAN at 500 eV (PAW, Γ point, dipole correction) then relaxed it for up to 12 steps, towards 0.12 eV/Å. Atoms tagged 0 stayed where the potentials put them, and those tagged 2 moved as one body. The undoped stacks' and crystalline oxides' values were calculated beforehand in the DFT code, with the same PAW files. A threshold shift is the vacuum step of a blank, which is the same stack with a layer of HfO₂, less this stack's.", "check_against_measurements": "This method missed its check: for six elements, differences between mean shifts were 0.32 V off, where 0.25 was allowed and predicting no change gives 0.44. That supports a large change's direction, and not its size. The other quantities are unchecked. Measured with Y alone, in other stacks: −0.14 V for 0.1 nm of its oxide, and −0.22 V for 0.7 nm (Zheng et al., IEEE Transactions on Electron Devices, 2022).", "limits": "There is no silicon channel, gate metal or fixed charge, and the layer was put at the interface by hand. The potentials have no explicit long-range electrostatics. PET-MAD's energies favour large dipoles more than r²SCAN's do, so it probably exaggerates differences between layers. The slab's free faces can set its gap. The melt's height is fixed by an assumed volume for each oxide, which the added thickness mostly repeats.", "note": "This is one small glass. Its step scatters from glass to glass by 0.6 to 1.2 V, depending on the layer, so only the mean of many is a prediction. A state's shares are as the DFT code divides it among the atoms, and another division would give other shares.", "zero_of_the_shifts": "The blank only adds HfO₂ to HfO₂, which should shift nothing, yet its vacuum step lies 0.26 ± 0.05 V from that of the stack with no layer, for an unknown cause. So the zero of these shifts is unsure by about that much, and those from the blank were mostly more negative than the measured ones.", "threshold_shift_of_all_cells_V": {"mean": -0.357, "standard_error": 0.072, "cells": 128, "mean_from_the_stack_with_no_layer": -0.092}, "r2SCAN": {"vacuum_step_hafnia_less_silica_eV": -2.051, "slab_gap_eV": 3.978, "highest_filled_state_shares": {"Si": 0.0, "O": 0.94, "Hf": 0.04, "Y": 0.02, "La": 0.0}, "lowest_empty_state_shares": {"Si": 0.0, "O": 0.39, "Hf": 0.61, "Y": 0.0, "La": 0.0}, "threshold_shift_V": 0.425, "largest_force_left_eV_per_angstrom": 0.114, "dopants": {"La": {"effective_coordination_number": 4.94, "oxygen_bond_angstrom": 2.383, "share_of_its_oxygens_on_Si": 0.73, "share_of_its_oxygens_on_Hf": 0.45}, "Y": {"effective_coordination_number": 5.31, "oxygen_bond_angstrom": 2.273, "share_of_its_oxygens_on_Si": 0.54, "share_of_its_oxygens_on_Hf": 0.5}}, "Si_O_Si_bridges": 40, "oxygens_on_one_Si": 16, "O_O_bonds": 0}, "structure_from_the_learned_potentials": {"cell_angstrom": [10.5, 10.5, 29.0], "elements": "Si Si O O Si O O Si O Si Si Si O O O O Si Si O O O O Si O O O O O Si O Si O O O O O Si O Si O Si O O O O O O O O O Si O Si Si Si Si O Si O O O O O Si Si O O O O O O Si O O O O O O Hf O O O O O Hf O O Hf O Hf O O Hf O O O Hf Hf O Hf Hf O O Hf O O O O Hf Hf O Hf Hf Hf O O O O Hf O O O O O O O Hf O Hf Hf O O Hf O O O O Hf Hf Hf O Hf O O Y Y La O La O O Y Y O Y O O Y O O O O O O", "tags": "10011110111001011101001010100101101010011100011111101000111000010011101011221221211222222111112112122221121222212121111222111111212221212121112211111111111111111111", "positions_angstrom": [[5.398, 6.148, 12.602], [10.06, 7.42, 6.122], [2.42, 7.739, 7.261], [3.736, 8.156, 9.629], [5.226, 0.1, 14.766], [8.28, 2.03, 9.245], [4.08, 4.232, 9.858], [6.4, 3.985, 6.669], [6.774, 0.445, 10.851], [1.85, 10.49, 11.823], [5.997, 1.168, 12.083], [7.18, 6.887, 5.816], [9.618, 8.591, 7.174], [1.742, 0.831, 13.162], [2.889, 2.609, 8.185], [0.652, 9.181, 9.31], [10.425, 3.52, 10.693], [7.85, 3.612, 9.339], [6.654, 5.325, 5.726], [0.693, 4.438, 11.856], [2.307, 5.9, 5.465], [6.117, 7.909, 5.086], [5.102, 3.633, 10.941], [0.992, 3.598, 6.659], [4.817, 2.114, 11.436], [8.722, 7.001, 5.257], [9.558, 7.505, 10.915], [6.251, 1.048, 8.233], [8.091, 9.01, 7.539], [5.082, 4.509, 12.319], [3.432, 8.661, 8.111], [1.997, 0.714, 10.38], [10.087, 2.11, 11.328], [0.709, 1.144, 8.106], [7.046, 2.063, 12.902], [4.889, 4.062, 7.238], [0.992, 4.29, 13.483], [2.571, 5.163, 7.94], [4.986, 8.916, 5.711], [1.662, 7.408, 11.019], [1.488, 0.034, 8.984], [5.355, 0.111, 13.135], [0.806, 8.001, 5.218], [0.138, 6.085, 6.883], [6.625, 2.439, 6.088], [6.759, 6.533, 11.898], [6.55, 3.719, 10.269], [0.167, 2.988, 14.038], [0.426, 9.64, 11.77], [9.025, 4.346, 10.244], [3.186, 7.945, 11.148], [2.778, 10.134, 8.104], [0.349, 8.365, 10.713], [1.266, 2.675, 7.994], [3.678, 4.028, 8.305], [6.469, 0.862, 6.608], [4.116, 6.972, 12.034], [9.378, 8.546, 15.126], [8.182, 9.352, 15.916], [7.447, 4.266, 7.868], [7.717, 10.283, 6.552], [4.834, 8.659, 7.317], [3.55, 8.438, 5.024], [7.361, 0.674, 9.362], [1.484, 5.181, 6.714], [7.299, 7.582, 7.302], [0.709, 3.479, 9.289], [8.018, 9.728, 8.999], [6.294, 1.126, 15.431], [5.354, 0.035, 5.683], [3.054, 9.372, 11.947], [2.321, 7.546, 5.646], [1.966, 5.854, 18.137], [7.774, 0.76, 20.304], [3.556, 4.408, 23.925], [6.001, 7.903, 23.973], [6.514, 9.987, 17.939], [6.321, 6.151, 22.16], [7.438, 0.903, 22.44], [7.434, 4.566, 16.089], [3.6, 6.148, 21.964], [0.16, 5.536, 14.175], [2.334, 7.672, 20.32], [8.854, 9.65, 21.964], [7.438, 4.402, 22.446], [8.808, 7.903, 23.921], [3.554, 0.904, 23.916], [2.189, 7.9, 22.442], [5.996, 0.898, 23.965], [9.314, 3.933, 15.343], [8.795, 2.03, 15.613], [3.758, 0.668, 15.246], [9.242, 9.422, 19.688], [2.297, 4.346, 20.262], [8.802, 0.905, 23.917], [4.53, 8.754, 19.443], [7.785, 0.662, 16.765], [10.102, 6.15, 23.549], [9.54, 7.615, 19.048], [2.189, 4.402, 22.447], [4.854, 9.648, 23.544], [6.32, 2.653, 22.158], [1.074, 9.651, 22.162], [6.172, 4.166, 17.738], [4.69, 4.268, 19.211], [6.0, 4.398, 23.976], [7.414, 4.32, 20.347], [8.848, 2.656, 21.964], [4.851, 6.149, 23.552], [2.186, 0.903, 22.445], [3.599, 2.659, 21.966], [3.472, 6.122, 19.411], [7.441, 7.9, 22.446], [8.543, 2.733, 19.786], [1.07, 6.15, 22.155], [2.644, 10.093, 17.988], [4.885, 3.583, 16.305], [7.415, 8.208, 20.317], [0.934, 0.862, 18.212], [8.806, 4.408, 23.922], [3.602, 9.648, 21.96], [1.069, 2.651, 22.155], [2.266, 1.067, 20.341], [4.908, 1.089, 19.825], [4.453, 6.698, 17.79], [9.62, 4.731, 19.317], [3.63, 2.61, 19.846], [9.367, 0.203, 18.069], [10.101, 9.65, 23.551], [8.282, 6.244, 19.686], [0.751, 7.898, 23.972], [0.745, 0.903, 23.974], [4.851, 2.651, 23.551], [7.064, 6.001, 18.16], [0.749, 4.399, 23.972], [8.251, 4.361, 13.683], [3.558, 7.902, 23.914], [2.734, 9.589, 19.921], [10.1, 2.651, 23.549], [0.895, 4.195, 18.64], [10.438, 2.368, 19.183], [6.047, 9.966, 19.807], [6.325, 9.649, 22.152], [8.848, 6.153, 21.964], [1.804, 9.993, 14.955], [8.79, 6.159, 12.406], [9.448, 1.166, 13.197], [2.384, 2.622, 18.141], [6.816, 7.124, 15.843], [0.416, 4.271, 16.665], [10.217, 9.66, 14.336], [6.263, 3.678, 14.333], [2.809, 2.662, 15.844], [1.166, 1.11, 16.261], [4.163, 8.749, 17.122], [10.308, 7.707, 16.129], [2.642, 8.121, 15.694], [1.425, 6.362, 15.948], [7.373, 2.545, 18.119], [8.498, 7.488, 14.229], [5.585, 6.012, 14.224], [2.423, 4.238, 14.253], [0.651, 9.795, 19.594], [5.412, 9.086, 15.333]]}, "structure_after_r2SCAN": {"cell_angstrom": [10.5, 10.5, 29.0], "elements": "Si Si O O Si O O Si O Si Si Si O O O O Si Si O O O O Si O O O O O Si O Si O O O O O Si O Si O Si O O O O O O O O O Si O Si Si Si Si O Si O O O O O Si Si O O O O O O Si O O O O O O Hf O O O O O Hf O O Hf O Hf O O Hf O O O Hf Hf O Hf Hf O O Hf O O O O Hf Hf O Hf Hf Hf O O O O Hf O O O O O O O Hf O Hf Hf O O Hf O O O O Hf Hf Hf O Hf O O Y Y La O La O O Y Y O Y O O Y O O O O O O", "tags": "10011110111001011101001010100101101010011100011111101000111000010011101011221221211222222111112112122221121222212121111222111111212221212121112211111111111111111111", "positions_angstrom": [[5.212, 6.135, 12.549], [10.06, 7.42, 6.122], [2.42, 7.739, 7.261], [3.705, 8.131, 9.619], [4.897, 0.229, 14.647], [8.255, 2.027, 9.284], [4.076, 4.324, 9.831], [6.4, 3.985, 6.669], [6.714, 0.438, 10.85], [1.756, 10.453, 11.834], [5.811, 1.193, 11.979], [7.18, 6.887, 5.816], [9.618, 8.591, 7.174], [1.628, 0.812, 13.163], [2.889, 2.609, 8.185], [0.6, 9.206, 9.274], [10.426, 3.619, 10.635], [7.832, 3.616, 9.334], [6.654, 5.325, 5.726], [0.658, 4.544, 11.8], [2.307, 5.9, 5.465], [6.117, 7.909, 5.086], [5.068, 3.65, 10.881], [0.992, 3.598, 6.659], [4.694, 2.117, 11.23], [8.722, 7.001, 5.257], [9.434, 7.542, 10.815], [6.251, 1.048, 8.233], [8.091, 9.01, 7.539], [4.995, 4.473, 12.286], [3.432, 8.661, 8.111], [1.941, 0.693, 10.4], [10.126, 2.2, 11.26], [0.709, 1.144, 8.106], [6.803, 2.134, 12.815], [4.889, 4.062, 7.238], [0.799, 4.492, 13.435], [2.571, 5.163, 7.94], [4.986, 8.916, 5.711], [1.544, 7.37, 10.91], [1.48, 0.033, 8.984], [5.051, 0.219, 13.025], [0.806, 8.001, 5.218], [0.138, 6.085, 6.883], [6.625, 2.439, 6.088], [6.541, 6.613, 11.842], [6.539, 3.737, 10.271], [0.001, 3.194, 14.033], [0.361, 9.573, 11.764], [9.004, 4.388, 10.193], [3.059, 7.909, 11.096], [2.778, 10.134, 8.104], [0.26, 8.364, 10.645], [1.266, 2.675, 7.994], [3.678, 4.028, 8.305], [6.469, 0.862, 6.608], [3.888, 6.872, 12.004], [9.063, 8.812, 14.999], [7.895, 9.506, 15.921], [7.447, 4.266, 7.868], [7.717, 10.283, 6.552], [4.834, 8.659, 7.317], [3.55, 8.438, 5.024], [7.339, 0.665, 9.366], [1.484, 5.181, 6.714], [7.299, 7.582, 7.302], [0.722, 3.543, 9.25], [8.005, 9.725, 9.005], [5.947, 1.32, 15.258], [5.354, 0.035, 5.683], [2.949, 9.318, 11.911], [2.321, 7.546, 5.646], [1.627, 6.158, 17.971], [7.343, 1.093, 20.163], [3.1, 4.745, 23.762], [5.545, 8.239, 23.81], [6.085, 10.325, 17.787], [5.865, 6.487, 21.998], [6.982, 1.239, 22.278], [7.157, 4.752, 16.001], [3.144, 6.484, 21.802], [-0.096, 5.752, 14.008], [1.92, 8.0, 20.16], [8.398, 9.987, 21.801], [6.982, 4.738, 22.284], [8.352, 8.239, 23.759], [3.098, 1.24, 23.753], [1.733, 8.236, 22.28], [5.54, 1.234, 23.803], [9.022, 4.157, 15.233], [8.422, 2.272, 15.483], [3.445, 0.698, 15.256], [8.837, 9.73, 19.534], [1.884, 4.667, 20.12], [8.346, 1.241, 23.754], [4.142, 9.068, 19.321], [7.432, 0.882, 16.612], [9.646, 6.487, 23.387], [9.114, 7.936, 18.848], [1.733, 4.738, 22.284], [4.398, 9.985, 23.382], [5.864, 2.989, 21.996], [0.618, 9.988, 22.0], [5.825, 4.399, 17.63], [4.286, 4.57, 19.059], [5.544, 4.734, 23.814], [6.974, 4.632, 20.167], [8.392, 2.992, 21.802], [4.395, 6.486, 23.39], [1.73, 1.239, 22.282], [3.143, 2.995, 21.803], [3.106, 6.451, 19.249], [6.985, 8.237, 22.284], [8.151, 3.059, 19.646], [0.614, 6.486, 21.993], [2.227, 10.358, 17.826], [4.591, 3.71, 16.225], [6.993, 8.515, 20.163], [0.531, 1.174, 18.102], [8.35, 4.745, 23.76], [3.146, 9.985, 21.797], [0.613, 2.988, 21.992], [1.808, 1.392, 20.16], [4.448, 1.385, 19.689], [4.125, 7.021, 17.676], [9.246, 5.064, 19.277], [3.199, 2.942, 19.686], [8.971, 0.524, 17.96], [9.645, 9.986, 23.389], [7.879, 6.567, 19.532], [0.295, 8.235, 23.81], [0.289, 1.239, 23.811], [4.395, 2.987, 23.389], [6.707, 6.269, 17.993], [0.293, 4.735, 23.81], [8.017, 4.457, 13.535], [3.102, 8.238, 23.752], [2.338, 9.903, 19.756], [9.644, 2.988, 23.387], [0.491, 4.544, 18.509], [10.022, 2.716, 18.994], [5.64, 10.301, 19.658], [5.869, 9.986, 21.99], [8.392, 6.489, 21.801], [1.321, 10.065, 14.971], [8.573, 6.313, 12.334], [9.159, 1.462, 13.056], [1.978, 2.943, 17.979], [6.458, 7.287, 15.728], [-0.026, 4.683, 16.58], [9.708, 10.003, 14.138], [6.05, 3.704, 14.306], [2.507, 2.767, 15.718], [0.788, 1.351, 16.16], [3.853, 9.099, 16.985], [10.316, 8.221, 15.823], [2.477, 8.308, 15.54], [1.254, 6.581, 15.754], [6.998, 2.788, 17.994], [8.264, 7.622, 14.218], [5.348, 6.025, 14.166], [2.178, 4.526, 14.303], [0.235, 10.088, 19.461], [5.192, 9.244, 15.223]]}, "run_times": ["melt and quench of 2 cells with the learned potential PET-MAD, 64 runs (164 atoms): 2,254 to 5,238 s each on 4 vCPUs (AMD EPYC, Intel Xeon).", "r²SCAN relaxation, 128 runs (164 atoms): 128 to 759 s each on 16 vCPUs (AMD EPYC, Intel Xeon).", "HSE06 single point, 4 runs (164 atoms): 476 to 512 s each on 16 vCPUs (AMD EPYC)."]}